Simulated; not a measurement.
{"formula": "C11H8Cl2CuN2O", "space_group": "P-1", "property": "band gap", "method": {"name": "HSE06, without phonons or spin–orbit coupling", "program": "dft", "known_error": "In our tests on nine magnetic oxides of copper, HSE06's gap was always wider than the measured one, by 1.4 eV on average."}, "notes": ["The least direct gap is taken within one spin.", "Excitations within a partly filled d shell can absorb light far below this gap.", "Coordinates of k are in the reciprocal axes of the conventional cell.", "The remaining notes are on the crystal's structure and ground state.", "r²SCAN binds monovalent Cu in halides too weakly against divalent Cu and the metal, by 0.3 to 0.5 eV for each Cu atom in our tests against measurement. So it makes the real CuCl, CuBr and CuI unstable, and halides with less Cu too stable.", "r²SCAN+rVV10 can choose the wrong magnetic order, or give one to a crystal that really has none."], "caution": "The crystal's structure or ground state is in some doubt; see the notes after the results.", "values": {"band_gap_eV": 2.9, "gap_type": "indirect", "valence_top_at": "zone-boundary point k = (0, 0.5, −0.5)", "conduction_bottom_at": "zone-boundary point k = (0, 0, 0.5)", "least_direct_gap_eV": 2.94, "least_direct_gap_at": "zone-boundary point k = (0, 0, 0.5)", "sizes_of_the_largest_moments_within_atomic_spheres_μB": {"Cu": 0.69}}, "structure": {"cell": {"a": 7.202, "b": 8.453, "c": 9.869, "alpha": 86.02, "beta": 70.46, "gamma": 75.18}, "sites": [["N", "2i", 0.0375, 0.2493, 0.148], ["N", "2i", 0.2283, 0.9642, 0.259], ["H", "2i", 0.0193, 0.4602, 0.6165], ["H", "2i", 0.132, 0.7449, 0.9835], ["H", "2i", 0.2237, 0.731, 0.2156], ["H", "2i", 0.2829, 0.6131, 0.4381], ["H", "2i", 0.289, 0.0939, 0.5514], ["H", "2i", 0.3054, 0.3249, 0.7073], ["H", "2i", 0.3215, 0.8001, 0.6122], ["H", "2i", 0.3676, 0.4754, 0.8921], ["Cu", "2i", 0.2274, 0.0343, 0.0604], ["C", "2i", 0.0496, 0.5179, 0.6986], ["C", "2i", 0.0687, 0.3272, 0.2497], ["C", "2i", 0.1145, 0.6781, 0.9012], ["C", "2i", 0.2102, 0.4444, 0.7477], ["C", "2i", 0.2167, 0.2444, 0.3245], ["C", "2i", 0.2444, 0.5269, 0.85], ["C", "2i", 0.2466, 0.0643, 0.3509], ["C", "2i", 0.2395, 0.8069, 0.2929], ["C", "2i", 0.2786, 0.0085, 0.4792], ["C", "2i", 0.2725, 0.7423, 0.4183], ["C", "2i", 0.2936, 0.8449, 0.5133], ["O", "2i", 0.2817, 0.3261, 0.3866], ["Cl", "2i", 0.1752, 0.0712, 0.8451], ["Cl", "2i", 0.4818, 0.8023, 0.9702]], "relaxed_in": "r²SCAN+rVV10", "starting_structure": "a measured one from the Crystallography Open Database"}, "ground_state": {"method": "r²SCAN+rVV10", "program": "dft", "energy_above_hull_meV_per_atom": 278, "band_gap_eV": 1.4, "magnetic_order": "ferromagnetic", "kind_of_order_is_decided_in_this_method": false}, "notes_on_the_results": {"notes": ["Both edges belong to the majority spin.", "The remaining notes are on the crystal's structure and ground state.", "Its volume ends 5% smaller than in the measured structure from which it began. The calculation leaves out thermal and zero-point expansion.", "The magnetic order is undecided, since the lowest states are too close to rank with confidence.", "The gap depends on the order: in r²SCAN+rVV10 and on the same k-points, another state, with opposed spins and no net moment, has a gap that is 0.08 eV wider."]}, "run_times": {"this_property": ["HSE06 single point with band energies (50 atoms, 18 k-points, bands at 8 k-points, spin-polarised): 82 s on 32 vCPUs (Intel Xeon)."]}}